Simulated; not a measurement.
{"formula": "BiRhO3", "space_group": "Pnma", "property": "Seebeck coefficient against doping and temperature", "of": {"carriers": "holes"}, "method": {"name": "Boltzmann equation at a constant relaxation time, on HSE06's bands with spin–orbit coupling, as our own script fitted them to its levels and r²SCAN's", "program": "The DFT code and BoltzTraP2 26.3.1", "known_error": "In our tests on 16 doped crystals with gaps under 1 eV in r²SCAN, it missed 66 measured coefficients by 20 μV/K in the median, and nine in ten by under 70."}, "notes": ["BoltzTraP2 interpolated the bands from 292 k-points that symmetry leaves distinct, and misses further points near the edges by about 2 meV.", "Each mass is that of one parabolic band with as many holes and the same conductivity or Seebeck coefficient.", "The values without an axis are for grains of all orientations side by side.", "While one sign of carrier conducts, the coefficient depends on how the relaxation time changes with energy, and not on its length. The second set of values has scattering in proportion to the density of states, which in doped crystals missed measurements by more, nearly always falling short, and sometimes had the wrong sign.", "Doping only moves the Fermi level in the static crystal's bands, which is crude at 10²¹ per cm³. Phonon drag and polarons are left out, and whether the crystal can be so doped or so heated isn't calculated.", "The remaining notes are on the crystal's structure and ground state.", "A real form can lie above another if it is made at high pressure or temperature. DFT can also misrank two forms, as r²SCAN puts rutile above anatase, and hcp Co above bcc."], "caution": "Some of these results are doubtful; see the notes after them.", "structure": {"cell": {"a": 5.853, "b": 7.756, "c": 5.361}, "sites": [["Bi", "4c", 0.0632, 0.25, 0.4846], ["Rh", "4a", 0, 0, 0], ["O", "4c", 0.4589, 0.25, 0.618], ["O", "8d", 0.1865, 0.5428, 0.6723]], "relaxed_in": "r²SCAN", "starting_structure": "a calculated one from the Materials Project"}, "values": {"net_doping_per_cm3": [1e+18, 1e+19, 1e+20, 1e+21], "seebeck_coefficient_microvolt_per_K": {"300 K": [683, 485, 289, 109], "600 K": [757, 559, 361, 168], "900 K": [793, 596, 397, 201]}, "seebeck_coefficient_with_scattering_by_density_of_states_microvolt_per_K": {"300 K": [642, 444, 252, 84], "600 K": [721, 523, 326, 135], "900 K": [760, 564, 366, 172]}, "seebeck_coefficient_by_axis_microvolt_per_K": {"a": {"300 K": [683, 485, 289, 106], "600 K": [756, 557, 359, 167], "900 K": [795, 598, 400, 206]}, "b": {"300 K": [684, 486, 289, 106], "600 K": [755, 556, 358, 165], "900 K": [792, 594, 396, 200]}, "c": {"300 K": [682, 484, 289, 116], "600 K": [762, 564, 366, 173], "900 K": [792, 595, 397, 198]}}, "conductivity_over_relaxation_time_1e18_per_ohm_m_s": {"300 K": [0.017, 0.17, 1.7, 16], "600 K": [0.015, 0.15, 1.5, 14], "900 K": [0.013, 0.13, 1.3, 13]}, "conductivity_over_relaxation_time_by_axis_1e18_per_ohm_m_s": {"a": {"300 K": [0.014, 0.14, 1.4, 13], "600 K": [0.012, 0.12, 1.2, 11], "900 K": [0.011, 0.11, 1.1, 10]}, "b": {"300 K": [0.023, 0.23, 2.3, 21], "600 K": [0.02, 0.2, 2.0, 19], "900 K": [0.017, 0.17, 1.7, 16]}, "c": {"300 K": [0.015, 0.15, 1.5, 14], "600 K": [0.014, 0.14, 1.3, 13], "900 K": [0.012, 0.12, 1.2, 11]}}, "undoped_seebeck_coefficient_microvolt_per_K": {"900 K": -202}, "undoped_seebeck_coefficient_with_scattering_by_density_of_states_microvolt_per_K": {"900 K": -534}, "undoped_seebeck_coefficient_by_axis_microvolt_per_K": {"a": {"900 K": -490}, "b": {"900 K": 374}, "c": {"900 K": -303}}, "undoped_conductivity_over_relaxation_time_1e18_per_ohm_m_s": {"900 K": 0.00064}, "undoped_conductivity_over_relaxation_time_by_axis_1e18_per_ohm_m_s": {"a": {"900 K": 0.00077}, "b": {"900 K": 0.0005}, "c": {"900 K": 0.00065}}, "undoped_carriers_of_each_sign_per_cm3": {"900 K": 1.9e+16}, "fermi_level_below_the_valence_band_top_eV": {"300 K": [-0.14, -0.08, -0.02, 0.07], "600 K": [-0.34, -0.22, -0.1, 0.04], "900 K": [-0.56, -0.38, -0.2, 0.0]}, "conductivity_mass_in_electron_masses": {"300 K": [1.6, 1.6, 1.7, 1.8], "600 K": [1.8, 1.8, 1.8, 2.0], "900 K": [2.1, 2.1, 2.1, 2.2]}, "seebeck_mass_in_electron_masses": {"300 K": [4.3, 4.3, 4.3, 4.0], "600 K": [3.9, 3.9, 3.8, 3.6], "900 K": [3.4, 3.4, 3.4, 3.2]}, "highest_power_factor_over_relaxation_time_1e10_W_per_m_K2_s": {"300 K": 21, "600 K": 41, "900 K": 51}, "doping_at_that_power_factor_per_cm3": {"300 K": 5e+20, "600 K": 1e+21, "900 K": 1e+21}, "seebeck_coefficient_at_that_power_factor_microvolt_per_K": {"300 K": 156, "600 K": 171, "900 K": 201}, "gap_of_these_bands_eV": 1.65}, "ground_state": {"method": "r²SCAN", "program": "dft", "energy_above_hull_meV_per_atom": 26, "magnetic_order": "none"}, "notes_on_the_results": {"notes": ["The bands are r²SCAN's, corrected by a fit to HSE06's own levels at 50 k-points. Near the edges the fit misses a point that is left out of it by about 8 meV, on average.", "The bands have a gap of 1.65 eV, against a gap of 0.61 eV in r²SCAN with spin–orbit coupling.", "Within 0.3 eV of their top, the valence bands have maxima at a point near k = (0.3, 0, 0.21) (4 valleys) and at the zone-boundary point k = (0, 0.5, 0.5) (one valley, 0.26 eV lower). Here k is in the reciprocal axes of the conventional cell. Valleys with a barrier of under 15 meV between them count as one.", "The undoped values hang on the gap, and the coefficient above all on the assumption that electrons and holes have the same relaxation time. At 900 K they hold only for a perfect crystal, since a real one's defects can outnumber so few carriers. At 900 K the coefficient can be tens of μV/K off, since the sums count no state over 18 kT from the Fermi level. At 300 and 600 K the gap is too wide for the sums to give them.", "The highest power factor is sought among the dopings of 10¹⁷ to 10²¹ per cm³ that give the coefficient the carriers' own sign, and leave the Fermi level within 0.5 eV of the gap. At 900 K it is still rising at one of those limits.", "The remaining notes are on the crystal's structure and ground state.", "Another structure of this formula, one built by analogy with a form of CaRhO₃, in space group Cmcm, lies 25 meV per atom below the crystal.", "In our tests on compounds of Rh, Ir, Pd, Pt or Au with oxygen or a halogen, so narrow a gap in r²SCAN was typically 45 to 65% narrower than HSE06's, which may itself be too wide."]}, "run_times": {"this_property": ["r²SCAN+SOC single point with band energies, 8 runs (20 atoms, 72 k-points): from 17 s (bands at 7 k-points) to 53 s (bands at 73 k-points) on 16 vCPUs (AMD EPYC), summing to 4.8 min.", "Gaussian-process model of a hybrid's correction to the bands, 4 runs: 2 to 3 s each on 4 vCPUs, summing to 10 s.", "HSE06+SOC single point with band energies, 7 runs (20 atoms, 3×3×3 k-mesh, bands at 6 k-points, light settings): 1.7 to 2.0 min each on 32 vCPUs (AMD EPYC), summing to 13 min.", "BoltzTraP2, band interpolation and Boltzmann transport (20 atoms, 11 bands, 292 irreducible k-points): 6 s on 4 vCPUs (AMD EPYC).", "BoltzTraP2, band interpolation and search for valleys (20 atoms, 11 bands, 292 irreducible k-points): 4 s on 4 vCPUs (AMD EPYC).", "Together these used 8.3 vCPU-hours."]}}